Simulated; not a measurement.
{"formula": "SrLa2Te3", "space_group": "P-3m1", "property": "relaxed structure and formation energy", "method": {"name": "r²SCAN+rVV10", "program": "dft", "known_error": "On compounds with a large volume per atom in our tests, it missed measured formation enthalpies by 0.06 eV per atom and volumes by 1.7% on average. Its competing phases and elements may have used one too. Put on one zero, their energies agreed within 0.13 meV per atom in nine of ten, but about one magnetic run in fifty ended in another state."}, "notes": ["A learned potential took the relaxation's first steps, and DFT finished it. No distortion of lower symmetry was looked for, except any that an order of spins or orbitals brings, so the crystal may be unstable against one.", "The values with spin–orbit coupling rest on a further run, with no atom moved. All the others leave it out.", "The hull is built from a list of measured and predicted phases of these elements, in the same method. Most of those were relaxed by a learned potential and then loosely by DFT, which in a few left the potential's cell as it was.", "The states at the Fermi level are averaged over about 0.1 eV.", "A label such as Te1 counts that element's sites, in the structure's order.", "The formation energy is relative to fcc Sr (ferromagnetic in r²SCAN+rVV10, unlike the real metal; the moments lower that metal by about 8 meV per Sr atom), double hcp La and trigonal Te.", "Our list of phases has no other structure of this formula, so none was compared."], "structure": {"cell": {"a": 4.607, "c": 11.331}, "sites": [["Sr", "1a", 0, 0, 0], ["La", "2d", "1/3", "2/3", 0.3446], ["Te", "1b", 0, 0, 0.5], ["Te", "2d", "1/3", "2/3", 0.8283]], "relaxed_in": "r²SCAN+rVV10", "before_relaxation": {"source": "a calculated one from the Open Quantum Materials Database", "space_group": "P-3m1", "cell": {"a": 4.625, "c": 11.396}, "sites": [["Sr", "1a", 0, 0, 0], ["La", "2d", "1/3", "2/3", 0.3445], ["Te", "1b", 0, 0, 0.5], ["Te", "2d", "1/3", "2/3", 0.827]]}}, "values": {"formation_energy_eV_per_atom": -1.893, "energy_above_hull_meV_per_atom": 15, "cohesive_energy_eV_per_atom": 4.88, "band_gap_eV": 0.0, "states_at_fermi_level_per_eV_per_atom": 0.44, "unenhanced_sommerfeld_coefficient_mJ_per_K2_per_mol_of_atoms": 1.04, "density_g_per_cm3": 5.96, "volume_Å3_per_atom": 34.72, "magnetic_order": "none", "formation_energy_with_spin_orbit_eV_per_atom": -1.886, "band_gap_with_spin_orbit_eV": 0.0, "states_at_fermi_level_with_spin_orbit_per_eV_per_atom": 0.44, "dimensions_of_bonding": 3, "is_polar": false, "nearest_neighbours_Å": {"La–Te": 3.19, "Sr–Te": 3.3}, "neighbours": {"Sr": "6 Te at 3.30 Å [SrTe₆ octahedron]", "La": "6 Te (3 at 3.19 and 3 at 3.30 Å) [LaTe₆ octahedron]", "Te1": "6 La at 3.19 Å", "Te2": "3 Sr at 3.30 Å and 3 La at 3.30 Å"}, "lowest_mixture_of_other_formulas": [{"formula": "LaTe", "space_group": "Fm-3m", "share_of_atoms": 0.667, "formation_energy_eV_per_atom": -1.842, "structure_is_from": "the Materials Project"}, {"formula": "SrTe", "space_group": "Fm-3m", "share_of_atoms": 0.333, "formation_energy_eV_per_atom": -2.04, "structure_is_from": "the Materials Project"}], "energy_above_that_mixture_meV_per_atom": 15}, "notes_on_the_results": {"notes": ["Through its 6 Te, Sr shares edges with 6 Sr and 6 La, and corners with 6 La. Through its 6 Te, La shares edges with 3 Sr and 9 La, and corners with 3 Sr and 3 La (La–Te–La 180°).", "The relaxed crystal is itself among the listed phases, one from OQMD.", "No lower state came from starting with parallel or opposed spins."]}, "run_times": {"relaxation_and_ground_state": ["The learned potential PET-MAD, first guess at the structure, which DFT may not use (6 atoms): 11 s on 4 vCPUs (Intel Xeon).", "r²SCAN+rVV10 single point, 8 runs (6 atoms): from 9 s (256 k-points, light settings) to 22 s (243 k-points, spin-polarised, light settings) on 4 vCPUs (AMD EPYC), summing to 1.9 min.", "r²SCAN+rVV10 single point, 4 runs (12 atoms, 128 k-points, spin-polarised, light settings): 9 to 14 s each on 16 vCPUs (AMD EPYC), summing to 47 s.", "r²SCAN+rVV10 relaxation (6 atoms, 243 k-points, 5 steps): 8 s on 16 vCPUs (AMD EPYC).", "r²SCAN+rVV10 single point with band energies (6 atoms, 243 k-points, bands at 139 k-points): 10 s on 16 vCPUs (AMD EPYC).", "r²SCAN+rVV10 single point with density of states (6 atoms, 144 k-points, 1,152-point k-mesh for the density of states): 10 s on 16 vCPUs (AMD EPYC).", "r²SCAN+rVV10+SOC single point with density of states (6 atoms, 144 k-points, 1,152-point k-mesh for the density of states): 24 s on 16 vCPUs (AMD EPYC).", "Together these used 35 vCPU-minutes."]}}